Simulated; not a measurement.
{"formula": "Nb6MnRh", "space_group": "I4/mmm", "property": "magnetic ground state among collinear orders", "method": {"name": "r²SCAN", "program": "dft", "known_error": "On metals of V to Ni other than oxides and halides in our tests, it told rightly whether a magnet has a net moment or is an antiferromagnet in 82 of 96, made strong magnets' net moments 14% too large on average, and gave moments to 13 of 22 that have no magnetic order. Its competing phases and elements may have used any of our builds. Put on one zero, their energies agreed within 0.13 meV per atom in nine of ten, but about one magnetic run in fifty ended in another state."}, "notes": ["The moments are spins alone, and a site's is that within a sphere whose radius is about 0.4 of its atom's shortest bond.", "A label such as Nb2 counts that element's sites, in the structure's order.", "Plain r²SCAN's moments in the antiferromagnetic metals that we tested were about right where the measured ones are large, but 1 to 2 μB too high where those are about 2 μB or less. Plain r²SCAN also gives moments, small or large, to many metals that have no magnetic order."], "caution": "Some of these results are doubtful; see the notes after them.", "values": {"magnetic_order": "antiferromagnetic", "kind_of_order_is_decided_in_this_method": true, "net_moment_μB_per_formula_unit": 0.0, "site_moments_μB": {"Nb2": [0.31, -0.31], "Mn": [3.03, -3.03], "Rh": [0.26, -0.26]}, "list_of_orders": [{"order": "the ground state's order (spins opposed in none of the Mn–Mn pairs at 4.61 Å and all at 7.15 Å)", "energy_meV_per_magnetic_atom": -71}, {"order": "parallel spins", "energy_meV_per_magnetic_atom": 0}, {"order": "spins opposed in all of the Mn–Mn pairs at 4.61 Å and half at 7.15 Å", "energy_meV_per_magnetic_atom": 2.2}, {"order": "spins opposed in half of the Mn–Mn pairs at 4.61 Å and half at 7.15 Å", "energy_meV_per_magnetic_atom": 94}]}, "structure": {"cell": {"a": 4.604, "c": 12.757}, "sites": [["Nb", "4e", 0, 0, 0.2461], ["Nb", "8g", 0, 0.5, 0.1238], ["Mn", "2a", 0, 0, 0], ["Rh", "2b", 0, 0, 0.5]], "relaxed_in": "r²SCAN", "starting_structure": "a calculated one from the Alexandria database"}, "ground_state": {"method": "r²SCAN", "program": "dft", "energy_above_hull_meV_per_atom": 73}, "notes_on_the_results": {"notes": ["By their coarse meshes of k-points, the list's energies can be several meV off.", "Spins are parallel out to 6.51 Å, and opposed in all of the Mn–Mn pairs at 7.16 Å and in none at 9.21 Å. The spins form alternating (001) layers, 6.4 Å apart.", "This is the lowest state found from four collinear starts. The list's distances and energies, per Mn, are from rougher runs with fewer k-points, on the structure relaxed from parallel spins. With the two compared states relaxed and with the full k-points, this state lies 81 meV per Mn below parallel spins."]}}